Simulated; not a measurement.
{"formula": "HfZr3O8", "space_group": "I-42m", "property": "point defect", "of": {"defect": "O vacancy", "site": ["O", "8i", 0.2487, 0.2487, 0.098]}, "method": {"name": "r²SCAN supercell at one k-point, searched from several starting structures in PBEsol, corrected for its size, and set against HSE06's band edges, with the energies of the states that are stable or nearly so from a larger supercell of 144 atoms", "program": "VASP 6.6.1, with our DFT code for the band edges and the permittivity, and pydefect 0.10.1 for the correction", "known_error": "Seven anion vacancies' levels were 0.6 eV from measured ones on average; formation energies were 0.5 eV off for Schottky and Frenkel pairs, nearly all in halides, and a like calculation of neutral oxygen vacancies was 0.8 eV off; those tests had no larger supercell."}, "notes": ["An element's sites are numbered in the order in which the structure lists them. HSE06 often makes so wide a gap too narrow, by a few tenths of an eV or, in the widest, by over 2 eV, so levels may lie further from one edge or both than is given, and one just inside the true gap may be missed. The edges' error also passes into the formation energies of charged states, and of those with a shallow or localised carrier.", "The remaining notes are on the crystal's structure and ground state.", "The gap in r²SCAN is typically 20 to 30% too narrow, by our tests."], "caution": "Some of these results are doubtful; see the notes after them.", "structure": {"cell": {"a": 5.084, "c": 10.444}, "sites": [["Hf", "2a", 0, 0, 0], ["Zr", "2b", 0, 0, 0.5], ["Zr", "4d", 0, 0.5, 0.25], ["O", "8i", 0.2487, 0.2487, 0.098], ["O", "8i", 0.2501, 0.2501, 0.8487]], "relaxed_in": "r²SCAN", "starting_structure": "an ordered model of a disordered alloy, made by putting other elements into a structure from the Materials Project or the Crystallography Open Database and relaxing it with the learned potential PET-OMat"}, "values": {"host_band_gap_eV": 5.83, "stable_charges": [2, 0], "further_charges_may_be_stable": true, "transition_levels": [{"charges": "+2/0", "above_valence_band_eV": 4.51, "below_conduction_band_eV": 1.31}], "formation_energy_with_fermi_level_at_valence_band_top_eV": {"+2": -8.13, "+1": -3.55, "0": 0.9}, "formation_energy_with_fermi_level_in_mid_gap_eV": -2.3, "growth_for_these_energies": {"favours_the_defect": "most", "chemical_potentials_from_elements_at_0_K_eV": {"O": -5.42}, "in_equilibrium_with": ["the phases into which the crystal would decompose, in its place", "solid HfO₂ from the Materials Project", "solid ZrO (structure by analogy)"]}, "opposite_growth": {"chemical_potentials_from_elements_at_0_K_eV": {"O": -1.1}, "in_equilibrium_with": ["the phases into which the crystal would decompose, in its place", "O₂ gas at 1000 K and 1 bar"], "adds_to_formation_energy_eV": 4.32}, "capture_of_a_carrier": {"charge_before": 0, "captures": "hole", "zero_phonon_line_eV": 4.45, "relaxation_energy_eV": 1.08, "mean_phonon_energy_meV": 48, "huang_rhys_factor": 22.6, "classical_barrier_to_nonradiative_capture_eV": 2.64, "emission_peak_if_radiative_eV": 3.37, "emission_width_at_300_K_eV": 0.63}}, "ground_state": {"method": "r²SCAN", "program": "our DFT code", "energy_above_hull_meV_per_atom": 32, "magnetic_order": "none"}, "notes_on_the_results": {"notes": ["Charges from +2 to 0 were calculated, in a supercell of 60 atoms whose images lie 9.6 Å apart. There, at one mean-value k-point, away from Γ, VASP relaxed 22 defect structures with PBEsol, and then, with r²SCAN, the best at each charge that the defect held. A relaxation stops, often at its first step in the second functional, once it is predicted to gain under 4 meV more in the first or 8 meV in the second, and that gain is counted. One that runs out of steps may have up to 50 meV left. The size correction (after Kumagai and Oba) uses a static permittivity of 18 to 86 by axis. Each of two sites of O had its own search through the charges. The numbers here are for the site O1, on which the defect costs least in r²SCAN, to within 0.1 eV, in mid-gap.", "Aligned by the mean electrostatic potential, HSE06's valence-band top lies 0.71 eV below r²SCAN's, and its conduction-band bottom 0.41 eV above r²SCAN's, whose gap is 4.71 eV with the supercell's settings. These values leave out spin–orbit coupling, which hardly changes the ground state's gap. Unless it is said below, a deep level stays put while those edges move, so its depth changes by that edge's shift.", "With r²SCAN, VASP also relaxed the states that are stable or nearly so in a larger supercell, of 144 atoms whose images lie 12.0 Å apart, and corrected them likewise. That changed their energies by −0.04 eV at +2, −0.03 eV at +1 and −0.05 eV at 0. The results include those changes, while the structures, the relaxation that follows a capture and any other state's energy are the first cell's. Counting from the valence-band top, the first cell alone gave (+2/0) at 4.52 eV.", "The level (+2/0) takes more than one electron at once, but there the charge +1 lies 0.06 eV higher, so near that a negative U isn't shown.", "At a charge of +2, its nearest Hf (at first 2.06 Å away) moves about 0.25 Å outwards, and its 3 nearest Zr (at first 2.08 to 2.40 Å away) move about 0.15 Å outwards. At a charge of 0, its nearest Hf (at first 2.06 Å away) moves about 0.05 Å inwards, and its 3 nearest Zr (at first 2.08 to 2.40 Å away) move by under 0.05 Å on average.", "These energies put the crystal 32 meV per atom above its competing phases of other formulas, so it is taken as level with them, which narrows the chemical potentials' range or fixes them.", "At a charge of 0 the defect can capture a hole from the valence-band top, which frees 4.45 eV. The atoms then move, by 3.6 amu^½ Å in mass-weighted distance, and give 1.08 eV to phonons, so the emission peaks at 3.37 eV. Of that relaxation, 0.39 eV is the correction for the cell's size, mostly for the ions' polarisation beyond it. The motion and its forces are only those within the cell. By the forces that set off that motion, the phonons' mean energy is 48 meV, and so the Huang–Rhys factor is 23. That makes the band 0.53 eV wide at half its height in the cold, and 0.63 eV at 300 K. The two states' parabolas cross 2.6 eV up, which is the classical barrier to capture without light. Any error in HSE06's gap passes into these energies. This capture is at the level (+1/0), 4.45 eV above the valence-band top and 1.38 eV below the conduction-band bottom. That isn't among the levels above, since the state at a charge of +1 misses being stable by 0.06 eV where it comes nearest. In that state, with one unpaired electron and 58% of the atoms' spin on one Zr and one Hf, its nearest Hf (at first 2.06 Å away) moves about 0.1 Å outwards, and its 3 nearest Zr (at first 2.08 to 2.40 Å away) move about 0.05 Å outwards. Stiff modes rule the phonons' mean energy, so the Huang–Rhys factor is a lower bound. The hole is taken from its band's edge, though by this method it first traps itself in this crystal, by 0.64 eV, which would lower the zero-phonon line by as much. In our tests in GaN, this method's emission peaks were 0.15 to 0.9 eV too low.", "No run was made at a negative charge, since the search stops where PBEsol shows no level of the defect's own for more electrons, so such a state isn't ruled out.", "The levels on the other site are only for information, and are from r²SCAN's energies in the first supercell, counted from HSE06's valence-band top. On O2 it costs 0.07 eV more in mid-gap, and has (+2/+1) at 4.40 eV; (+1/0) at 4.40 eV; (0/−1) at 5.03 eV; (−1/−4) at 5.09 eV. Another site is within 0.1 eV of the cheapest somewhere in the gap, and its acceptor level may differ from the reported site's by over 0.25 eV, so the real crystal may have both sites' levels.", "O₂ is taken as no richer than at 1000 K and 1 bar, and all else is at 0 K. With the Fermi level less than 4.06 eV above the valence-band top its energy is below zero, so it would form until it had pushed the Fermi level back."]}, "run_times": {"this_property": ["Our DFT code, HSE06 single point with band energies (12 atoms, 75 k-points, bands at 7 k-points): 78 s on 16 vCPUs (AMD EPYC).", "Our DFT code, r²SCAN single point with band energies (12 atoms, 147 k-points, bands at 4 k-points): 10 s on 4 vCPUs (AMD EPYC).", "Our DFT code, r²SCAN DFPT Γ-point phonons, permittivity and Born charges with their ground state (12 atoms, 75 k-points, 75-point k-mesh for the density and further k-points of its own for the field's response): 21 s on 16 vCPUs (AMD EPYC).", "pydefect, finite-size charge corrections, 30 runs: 2 to 3 s each on 4 vCPUs, summing to 74 s.", "Its runs, timed or not, include those on the perfect crystal, and any on an element, but not those behind its hull of competing phases."]}}